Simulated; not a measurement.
{"formula": "KCo2F6", "space_group": "C2/m", "property": "refractive index and optical absorption", "method": {"name": "r²SCAN+U by independent particles, moved to HSE06's gap, without excitons, local fields, phonons or spin–orbit coupling", "program": "dft", "known_error": "We have no test on magnets, and in our tests on 54 other crystals with direct gaps over 1.2 eV, it missed the refractive index measured below the gap by 3% on average."}, "notes": ["HSE06 can hold up moments and open a false gap in a compound that is really a metal, as many with one d electron or a mixed valence are.", "The onsets share the error of HSE06's gap. In our tests on 44 magnetic insulators of 3d metals, HSE06 missed the measured gap, mostly an edge of absorption, by 0.7 eV on average, and was usually too wide.", "The remaining notes are on the crystal's structure and ground state.", "In our tests on five chlorides and bromides, the gap in r²SCAN with a U was up to 1.5 eV too narrow. We have tested no fluoride, whose gap may be several eV too narrow.", "r²SCAN+U can choose the wrong magnetic order, or give one to a crystal that really has none.", "With a U, an order of the d orbitals can distort a crystal far more than it really does."], "caution": "Some of these results are doubtful; see the notes after them.", "structure": {"cell": {"a": 12.431, "b": 9.203, "c": 5.297, "beta": 115.08}, "sites": [["K", "2a", 0, 0, 0], ["K", "2d", 0, 0.5, 0.5], ["Co", "8j", 0.2499, 0.1672, 0.7494], ["F", "4i", 0.1575, 0, 0.7814], ["F", "4i", 0.3436, 0, 0.7258], ["F", "8j", 0.1522, 0.1931, 0.3435], ["F", "8j", 0.1542, 0.3097, 0.8411]], "relaxed_in": "r²SCAN+U (U = 2.3 eV on Co)", "starting_structure": "a calculated one from the Alexandria database"}, "values": {"refractive_index_at_long_wavelengths": 2.38, "electronic_permittivity": 6.94, "refractive_index_at_589_nm": 1.35, "refractive_index_at_589_nm_by_polarisation": {"along b": 0.94, "at 46° from a": 1.5, "at 21° from c": 1.6}, "birefringence_at_long_wavelengths": 2.477, "birefringence_at_589_nm": 0.666, "abbe_number": null, "onset_of_direct_absorption_at_1_per_μm_eV": 0.56, "onset_above_band_gap_eV": 0.0, "onset_of_direct_absorption_at_10_per_μm_eV": 0.57, "direct_absorption_at_589_nm_per_μm": 0.13, "efficiency_of_an_ideal_solar_cell_0.5_μm_thick_by_direct_absorption_percent": 4.7}, "ground_state": {"method": "r²SCAN+U", "program": "dft", "energy_above_hull_meV_per_atom": 49, "magnetic_order": "antiferromagnetic"}, "notes_on_the_results": {"notes": ["Every transition is moved up by 0.40 eV, which makes the least direct gap 0.56 eV, as in HSE06. That is also its band gap, to within 0.02 eV.", "The transition across r²SCAN+U's least direct gap is weak: its Kane energy 2|p|²/m is 0.04 eV, as a mean over polarisations. No transition at that point up to 3.0 eV higher has a mean Kane energy of 1 eV. But absorption is strong just above that gap, so the transition across the least direct gap doesn't describe the edge.", "Some polarisation reaches 1 per μm at 0.56 eV, and each has done so by 3.24 eV. But they don't all reach it at once until 3.68 eV.", "Up to 8 eV, the mean ε₂, smoothed by 0.1 eV, has peaks of 14 at 0.6 eV, 0.76 at 3.8 eV, 0.57 at 6.0 eV and 1.7 at 7.3 eV.", "Light of 589 nm lies above the direct gap, so the index there is the real part of a complex one, which we haven't tested and which can change fast with the wavelength. The mean index rises by 0.1410 from 656 to 486 nm, for an Abbe number of 2.5, which doesn't count, since the crystal absorbs at or near those wavelengths.", "The mean indices, the absorption, its onsets and the efficiency are from n and k averaged over the three principal polarisations, whose permittivities are the eigenvalues of the complex tensor. The electronic permittivity is the mean of those eigenvalues in the static limit, and so needn't be the mean index squared. At 589 nm the three polarisations have indices of 0.94, 1.50 and 1.60, and coefficients 4πk/λ of 0.25, 0.03 and 0.13 per μm. The onsets that are given for single polarisations are for linear ones, which needn't be these. Where the polarisations differ much, a real film or powder can be far from their mean, depending on its grains' size and orientation.", "Sunlight (AM1.5G) offers 64.6 mA/cm² above the band gap of 0.55 eV, of which a film 500 nm thick on a mirror, with no reflection at its front, absorbs 19.7. With only the radiative loss of a perfect absorber with that gap, a film's efficiency would be 4.7%. That is as uncertain as the absorption near the edge.", "At photon energies where a polarisation has a negative ε₁ and an ε₂ under 0.05, it reflects light and hardly absorbs it, so its k counts as zero in the absorption, the onsets and the efficiency. That holds for a uniform film, and for these smeared lines, which have no far tails. Lines with tails could absorb much of that light, and so could a film of very fine grains, unless all three ε₁ are negative. Counting that k would raise the efficiency from 4.7 to 12.6%.", "The shift exceeds the gap that it corrects, so the strength of the absorption near the edge is uncertain. Where that absorption is strong, the index is uncertain too, even at long wavelengths. In a magnet one shift for all transitions is crude, and those within an ion's own shell, which colour many such crystals, are missing.", "The remaining notes are on the crystal's structure and ground state.", "The crystal's structure is within 0.1 Å of space group P-31m.", "The crystal's relaxation began in space group P-31m with 9 atoms in the primitive cell, and didn't keep that symmetry."]}, "run_times": {"this_property": ["HSE06 single point with band energies, 3 runs (36 atoms, 16 k-points, spin-polarised): from 2.3 min to 3.8 min (both of those: bands at 3 k-points) on 32 vCPUs (Intel Xeon), summing to 8.8 min.", "PBEsol+U single point, 2 runs (36 atoms, 9 k-points, spin-polarised): 37 to 39 s each on 4 vCPUs (Intel Xeon).", "PBEsol+U search for the lowest filling of the orbitals (36 atoms, 9 k-points, spin-polarised, light settings): 20 min on 4 vCPUs (Intel Xeon).", "r²SCAN+U single point with independent-particle optics (36 atoms, 96 k-points, 48-point k-mesh for the optics, 324 bands, k·p interpolation between the k-points, spin-polarised): 4.7 min on 16 vCPUs (Intel Xeon).", "r²SCAN+U single point with independent-particle optics (36 atoms, 96 k-points, 1 k-point for the optics, 82 empty bands, spin-polarised): 2.5 min on 16 vCPUs (Intel Xeon).", "Together these used 8.0 vCPU-hours."]}}